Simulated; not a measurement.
{"material": "amorphous Al₇₄Hf₁₃Mg₁₃ oxide", "family": "amorphous high-κ oxides", "design": {"base": "Al", "second": "Hf", "second_percent": 13, "third": "Mg", "third_percent": 13, "fourth": null, "fourth_percent": 0, "nitrogen": 0}, "nominal_atomic_percent": {"Al": 29.6, "Hf": 5.2, "Mg": 5.2, "O": 60.0}, "method": "One cell of this glass, which learned potentials quenched from the melt and DFT then relaxed. One cell's values scatter about the glass's. Springs kept the hot anions from pairing. So fast a quench leaves more disorder than a real glass has, and the composition may really crystallise or unmix. VASP then calculated the cells in r²SCAN+rVV10 at one k-point, without spin. A cell counts as relaxed if no force is over 0.15 eV/Å. A learned potential proposes how the ions follow a strain or a field, and directions in which it slides are pinned. That can leave one cell's modulus a fifth too high. The moduli are Voigt's averages, an upper bound. Neighbours are counted within 1.32 times the cation's usual distance to its three nearest anions, and their means are over the cations. The mean bond length averages each kind of bond's median. The formation energy is from the elements' crystals and molecules, whose runs had their own cutoff and k-meshes, with no correction. The electrons' responses are plain r²SCAN's. The spectrum is of independent electrons on a finer mesh, with the empty bands raised by HSE06's shift. Tauc's line is fitted where α is 30,000 to 200,000 per cm, and no gap is given where it ends well below the cells' lowest transitions. The index is at 633 nm, from ε∞ in a finite field, with that spectrum's dispersion.", "check_against_measurements": {"summary": "Against measurements on dense films and bulk glasses of oxides and oxynitrides, this method's mean error, and its root-mean-square error in a change, were: density 1% low and 5% (45 cases); Young's modulus 18% low and 21% (29 cases); index 1% high and 3% (34 cases); dielectric constant κ 3% low and 37% (76 cases); Tauc gap 13% low and 23% (31 cases, and 1 with no value). Over amorphous materials of all sorts, they were 1% high and 2% for 50 bond lengths, and 1% high and 13% for 53 coordination numbers. No formation energy or thermal conductivity was compared.", "properties": {"density": {"bar": "met", "least_change_taken_as_resolved": "12%"}, "Young's modulus": {"bar": "missed, with an error in a change of 21% (23% among films), against a bar of 11% and 64% for predicting no change", "least_change_taken_as_resolved": "26%"}, "refractive index": {"bar": "missed, with an error in a change of 4.1% among films, against a bar of 3.5% and 19% for predicting no change", "least_change_taken_as_resolved": "7%"}, "dielectric constant κ": {"bar": "missed, with an error in a change of 37% (45% among films), against a bar of 15% and 90% for predicting no change", "least_change_taken_as_resolved": "57%"}, "Tauc gap": {"bar": "missed, with an error in a change of 23%, against a bar of 9% and 39% for predicting no change", "least_change_taken_as_resolved": "26%"}, "mean bond length": {"bar": "missed, with an error in a change of 2.7% among films, against a bar of 2% and 22% for predicting no change", "least_change_taken_as_resolved": "4%"}, "mean coordination number": {"bar": "missed, with an error in a change of 13% (15% among films), against a bar of 10% and 69% for predicting no change", "least_change_taken_as_resolved": "17%"}}}, "atoms_in_the_cell": {"Al": 30, "Hf": 5, "Mg": 6, "O": 61}, "density_g_per_cm3": 4.163, "youngs_modulus_gpa": 157.987, "mean_coordination": 4.927, "mean_bond_length_angstrom": 1.892, "formation_energy_ev_per_atom": -3.258, "static_dielectric_constant": 10.226, "refractive_index": 1.734, "tauc_gap_ev": 5.752, "bulk_modulus_gpa": 126.153, "shear_modulus_gpa": 61.175, "electronic_dielectric_constant": 2.954, "hse06_gap_between_levels_at_gamma_ev": 5.274, "failures": [], "structure_from_the_learned_potential": {"cubic_cell_side_angstrom": 10.421, "positions_angstrom": {"Al": [[3.523, 6.397, 7.809], [8.634, 2.392, 9.299], [2.481, 3.606, 7.763], [9.474, 9.596, 6.045], [10.064, 9.122, 3.061], [7.543, 7.714, 7.206], [4.428, 4.085, 9.88], [3.077, 4.768, 5.203], [1.333, 5.292, 1.541], [7.844, 5.28, 4.996], [5.74, 2.12, 8.152], [7.677, 8.569, 1.216], [7.464, 7.816, 4.02], [0.509, 1.441, 7.796], [10.346, 4.184, 6.981], [0.472, 7.341, 7.866], [3.432, 3.309, 2.532], [10.021, 4.598, 9.463], [0.253, 7.589, 0.582], [7.122, 4.978, 8.01], [1.686, 10.31, 1.116], [4.753, 9.053, 8.225], [3.318, 0.767, 8.798], [5.823, 1.072, 2.495], [6.045, 6.721, 9.81], [8.225, 3.047, 1.809], [0.753, 2.91, 2.703], [2.446, 7.484, 3.074], [2.807, 0.582, 3.257], [9.358, 9.615, 9.164]], "Hf": [[5.599, 5.456, 2.443], [2.02, 9.22, 6.061], [6.525, 10.175, 5.568], [0.314, 6.154, 4.664], [5.536, 2.906, 5.403]], "Mg": [[9.01, 5.767, 2.06], [2.003, 2.112, 5.601], [4.825, 8.656, 2.244], [8.944, 2.309, 4.959], [4.71, 7.277, 4.851], [6.526, 0.455, 10.412]], "O": [[6.039, 1.246, 4.217], [0.029, 2.42, 6.341], [6.007, 8.739, 7.048], [8.963, 7.361, 1.048], [4.632, 7.389, 8.916], [8.634, 3.925, 8.304], [9.437, 2.502, 3.007], [9.511, 4.72, 5.517], [8.0, 9.608, 10.273], [10.237, 5.745, 8.056], [4.201, 6.907, 2.769], [3.635, 3.305, 6.17], [2.976, 8.212, 4.674], [4.264, 2.494, 9.106], [7.434, 4.638, 2.059], [8.753, 6.48, 3.94], [0.162, 5.657, 0.279], [0.165, 4.845, 2.818], [1.624, 4.632, 6.394], [9.17, 3.328, 0.278], [8.785, 8.921, 7.674], [2.131, 3.076, 3.907], [4.968, 0.02, 9.264], [7.409, 6.788, 8.768], [7.064, 1.787, 9.157], [5.922, 4.964, 9.52], [0.182, 8.299, 9.366], [6.021, 9.96, 1.635], [2.231, 5.819, 4.025], [0.719, 3.443, 8.586], [4.442, 4.22, 1.222], [6.398, 6.276, 4.138], [0.276, 9.303, 1.367], [4.098, 1.626, 2.516], [7.375, 6.005, 6.541], [9.69, 1.005, 9.003], [6.922, 1.948, 1.494], [4.542, 4.153, 3.821], [0.495, 10.228, 7.064], [0.016, 9.921, 4.55], [2.159, 0.366, 9.992], [2.265, 1.788, 7.66], [0.233, 7.719, 6.1], [2.701, 0.443, 4.967], [8.288, 0.604, 5.806], [7.294, 3.608, 4.801], [2.935, 9.477, 2.264], [3.355, 9.811, 7.492], [7.99, 8.501, 5.533], [8.264, 8.961, 2.882], [6.138, 3.624, 7.267], [5.531, 1.208, 6.67], [1.402, 1.18, 2.318], [3.242, 4.892, 8.776], [5.857, 8.797, 4.134], [1.984, 3.673, 1.476], [4.096, 5.962, 6.193], [6.235, 7.282, 1.071], [0.606, 7.667, 3.368], [1.887, 6.959, 1.372], [2.207, 7.495, 7.605]]}}, "structure_relaxed_by_dft": {"cubic_cell_side_angstrom": 10.405, "positions_angstrom": {"Al": [[3.52, 6.384, 7.796], [8.62, 2.385, 9.29], [2.473, 3.607, 7.735], [9.457, 9.59, 6.041], [10.055, 9.101, 3.063], [7.535, 7.704, 7.198], [4.419, 4.073, 9.868], [3.075, 4.752, 5.173], [1.338, 5.287, 1.552], [7.824, 5.273, 4.982], [5.737, 2.133, 8.129], [7.657, 8.583, 1.227], [7.454, 7.807, 4.015], [0.522, 1.438, 7.804], [10.315, 4.179, 6.981], [0.47, 7.333, 7.856], [3.428, 3.305, 2.526], [10.015, 4.591, 9.46], [0.246, 7.578, 0.585], [7.119, 4.977, 7.999], [1.671, 10.3, 1.102], [4.738, 9.034, 8.218], [3.319, 0.765, 8.778], [5.814, 1.066, 2.487], [6.04, 6.707, 9.8], [8.212, 3.042, 1.809], [0.746, 2.903, 2.697], [2.44, 7.472, 3.062], [2.797, 0.585, 3.246], [9.352, 9.603, 9.158]], "Hf": [[5.595, 5.457, 2.432], [2.006, 9.203, 6.045], [6.512, 10.158, 5.559], [0.323, 6.122, 4.665], [5.522, 2.9, 5.388]], "Mg": [[9.0, 5.767, 2.057], [1.994, 2.099, 5.593], [4.809, 8.645, 2.225], [8.927, 2.319, 4.959], [4.698, 7.264, 4.837], [6.509, 0.456, 10.39]], "O": [[6.024, 1.239, 4.207], [0.025, 2.415, 6.346], [5.998, 8.728, 7.047], [8.94, 7.365, 1.055], [4.626, 7.368, 8.901], [8.627, 3.917, 8.294], [9.419, 2.489, 3.007], [9.482, 4.698, 5.512], [7.99, 9.604, 10.257], [10.231, 5.735, 8.054], [4.195, 6.901, 2.761], [3.623, 3.304, 6.163], [2.96, 8.185, 4.664], [4.268, 2.482, 9.095], [7.427, 4.636, 2.05], [8.745, 6.469, 3.941], [0.15, 5.654, 0.298], [0.158, 4.823, 2.82], [1.604, 4.637, 6.357], [9.166, 3.319, 0.284], [8.778, 8.908, 7.667], [2.131, 3.059, 3.9], [4.946, 10.403, 9.276], [7.404, 6.776, 8.759], [7.053, 1.781, 9.134], [5.916, 4.949, 9.507], [0.191, 8.288, 9.355], [6.037, 9.932, 1.637], [2.232, 5.79, 3.98], [0.731, 3.441, 8.576], [4.44, 4.212, 1.227], [6.388, 6.266, 4.129], [0.265, 9.294, 1.371], [4.091, 1.62, 2.5], [7.366, 6.0, 6.53], [9.681, 1.003, 9.001], [6.906, 1.949, 1.486], [4.529, 4.152, 3.817], [0.498, 10.212, 7.062], [0.045, 9.889, 4.559], [2.136, 0.379, 9.961], [2.273, 1.789, 7.641], [0.231, 7.701, 6.089], [2.705, 0.44, 4.956], [8.278, 0.61, 5.793], [7.269, 3.605, 4.768], [2.918, 9.463, 2.258], [3.354, 9.798, 7.47], [7.974, 8.495, 5.529], [8.258, 8.957, 2.892], [6.134, 3.63, 7.243], [5.522, 1.206, 6.663], [1.392, 1.181, 2.307], [3.244, 4.879, 8.752], [5.841, 8.783, 4.126], [1.98, 3.667, 1.471], [4.081, 5.954, 6.173], [6.224, 7.264, 1.078], [0.599, 7.637, 3.357], [1.886, 6.957, 1.361], [2.205, 7.484, 7.593]]}}, "run_times": ["melt and quench on the learned potential PET-MAD-S 1.6 (with VASP's single points, to correct its pressure), 6 runs (100 to 103 atoms): 7,081 to 8,175 s each on 4 vCPUs (AMD EPYC).", "r²SCAN+rVV10 relaxation in VASP, 6 runs (100 to 103 atoms): 232 to 956 s each on 16 vCPUs (AMD EPYC, Intel Xeon).", "r²SCAN response to a field in VASP, 4 runs (100 to 103 atoms): 587 to 1,824 s each on 16 vCPUs (AMD EPYC, Intel Xeon).", "r²SCAN+rVV10 force constants in VASP, 4 runs (100 to 103 atoms): 550 to 1,174 s each on 16 vCPUs (AMD EPYC, Intel Xeon).", "r²SCAN+rVV10 elastic constants in VASP, 6 runs (100 to 103 atoms): 556 to 1,802 s each on 16 vCPUs (AMD EPYC, Intel Xeon).", "HSE06 levels in VASP, 4 runs (100 to 103 atoms): 139 to 210 s each on 16 vCPUs (AMD EPYC, Intel Xeon).", "r²SCAN optical spectrum in VASP, 4 runs (100 to 103 atoms): 403 to 924 s each on 16 vCPUs (AMD EPYC, Intel Xeon)."]}